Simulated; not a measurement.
{"formula": "CeIr2Sn2", "space_group": "P4/nmm", "property": "Mössbauer parameters", "of": {"nucleus": "193Ir"}, "method": {"name": "r²SCAN", "program": "dft", "known_error": "These runs use the DFT code's usual PAW data, as the ground state did."}, "notes": ["The hyperfine field rests on the calculated magnetic order, leaves out its orbital and dipolar parts, which can be as large, and isn't given as a value. It has hardly been tested at this nucleus, and may be several times off.", "Spin–orbit coupling is left out, which can move the gradients at and beside Ce, Ir and Sn. In our tests it moved some heavy elements' by next to nothing, and Bi's in Bi₂Se₃ by over half.", "The gradients are those of the magnetic state, whose order, uneven filling of the orbitals or slight distortion can give a site a gradient or an asymmetry that the structure's symmetry forbids.", "A range runs over a site's atoms, which the magnetic state makes differ.", "The line was fitted to shifts from −2.26 to +0.26 mm/s, so one outside that range may be further off.", "The remaining notes are on the crystal's structure and ground state.", "r²SCAN leaves the 4f electron of trivalent Ce at the Fermi level, which can make an insulator a metal. A partly filled 4f shell has several states in r²SCAN, and a calculation can end in one that is up to 0.1 eV per atom above the lowest.", "r²SCAN can give a metal moments that are too large, or that the real one lacks, and can choose the wrong order."], "caution": "Some of these results are doubtful; see the notes after them.", "values": {"sites": {"Ir1": {"isomer_shift_mm_per_s": -0.77, "quadrupole_splitting_mm_per_s": {"from": 0.18, "to": 0.25}, "Vzz_1e21_V_per_m2": {"from": 1.16, "to": 1.65}, "asymmetry": {"from": 0.03, "to": 0.17}, "Vzz_axis": "along c", "contact_hyperfine_field_T": null}, "Ir2": {"isomer_shift_mm_per_s": 0.34, "quadrupole_splitting_mm_per_s": -0.6, "Vzz_1e21_V_per_m2": -3.9, "asymmetry": 0.02, "Vzz_axis": "along c (towards a neighbouring Sn)", "contact_hyperfine_field_T": null}}, "mean_isomer_shift_mm_per_s": -0.22}, "structure": {"origin_choice": 2, "cell": {"a": 4.457, "c": 10.874}, "sites": [["Ce", "2c", 0.25, 0.25, 0.2494], ["Ir", "2a", 0.75, 0.25, 0], ["Ir", "2c", 0.25, 0.25, 0.6335], ["Sn", "2b", 0.75, 0.25, 0.5], ["Sn", "2c", 0.25, 0.25, 0.8701]], "relaxed_in": "r²SCAN", "starting_structure": "a calculated one from the Materials Project"}, "ground_state": {"method": "r²SCAN", "program": "dft", "energy_above_hull_meV_per_atom": 29, "magnetic_order": "antiferromagnetic", "kind_of_order_is_decided_in_this_method": false}, "notes_on_the_results": {"notes": ["The parameters are for atoms at rest. Velocities are for the γ ray of 73 keV. The splitting has the sign of eQVzz, for the ground level's tabulated quadrupole moment Q of +751 mb (Stone, IAEA, INDC(NDS)-0833, 2021). A site's number counts its element's sites in the structure's order.", "At Ir1, a coarser mesh of k-points changes the quadrupole splitting by 0.02 mm/s.", "At Ir1 the calculation gives a contact hyperfine field of size 0.0 to 2.6 T.", "At Ir2, a coarser mesh of k-points changes the quadrupole splitting by 0.04 mm/s.", "At Ir2 the calculation gives a contact hyperfine field of size 3.2 T.", "By Löwdin's projections in the DFT code, Ir1's d orbitals hold 8.17 electrons, and dxy + dx²−y² − (dxz + dyz)/2 − dz² is −0.17, with z along the axis of Vzz; Ir2's d orbitals hold 8.25 electrons, and dxy + dx²−y² − (dxz + dyz)/2 − dz² is −0.03, with z along the axis of Vzz. These counts move charge from anions to cations, so they compare only between sites with like neighbours, and to about 0.03 electron. A positive imbalance makes Vzz more positive, but uneven p orbitals, which aren't counted, often outweigh it.", "The isomer shift is against Ir metal, from the density at the nucleus by a straight line that is fitted to the measured shifts of 7 sites. So few sites make the known error itself unsure, and five of them are complex ions, which we calculated in salts of our own choice.", "The remaining notes are on the crystal's structure and ground state.", "The magnetic order is undecided, since the lowest states are too close to rank with confidence."]}, "run_times": {"this_property": ["r²SCAN single point with electric field gradients (40 atoms, 112 k-points, spin-polarised): 10 min on 16 vCPUs (Intel Xeon).", "r²SCAN single point with electric field gradients on a coarser k-mesh as a check (40 atoms, 60 k-points, spin-polarised): 3.7 min on 16 vCPUs (Intel Xeon).", "r²SCAN single point (40 atoms, 96 k-points, spin-polarised): 11 min on 16 vCPUs (AMD EPYC).", "Together these used 6.7 vCPU-hours."]}}